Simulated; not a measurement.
{"formula": "CaCl2·2H2O", "space_group": "Pbcn", "property": "band gap under pressure", "method": {"name": "r²SCAN+rVV10, from cells of slightly less and more volume with the shape and atoms relaxed, at 0 K", "program": "dft", "known_error": "In our tests of r²SCAN on nine mostly stiff crystals without moments, the gap's dE/d ln V was on average 1.0 eV from the measured one and its dE/dP 7 meV per GPa, though a soft crystal's error per GPa can be many times that."}, "notes": ["Its molecules, chains or layers are only weakly bound to one another, so the modulus, and any slope per GPa, is rough.", "The remaining notes are on the crystal's structure and ground state.", "A real form can lie above another if it is made at high pressure or temperature. DFT can also misrank two forms, as r²SCAN puts rutile above anatase, and hcp Co above bcc.", "The gap in r²SCAN+rVV10 is typically 20 to 30% too narrow, by our tests."], "caution": "The crystal's structure or ground state is in some doubt; see the notes after the results.", "values": {"gap_slope_with_pressure_meV_per_GPa": 87.5, "gap_slope_with_log_volume_eV": -1.5, "least_direct_gap_slope_with_log_volume_eV": -1.5, "hydrostatic_bulk_modulus_GPa": 17.2}, "structure": {"cell": {"a": 5.85, "b": 7.326, "c": 11.83}, "sites": [["Ca", "4c", 0, 0.2389, 0.25], ["O", "8d", 0.2258, 0.2809, 0.611], ["H", "8d", 0.0795, 0.2172, 0.6123], ["H", "8d", 0.2695, 0.1508, 0.0405], ["Cl", "8d", 0.218, 0.0337, 0.8693]], "relaxed_in": "r²SCAN+rVV10", "starting_structure": "a measured one from the Crystallography Open Database"}, "ground_state": {"method": "r²SCAN+rVV10", "program": "dft", "energy_above_hull_meV_per_atom": 18, "band_gap_eV": 5.99, "magnetic_order": "none"}, "notes_on_the_results": {"notes": ["With 2% less and more volume (steps of 0.02 in ln V), and the shape and atoms relaxed, the pressure changes by +0.36 and −0.33 GPa, which is a bulk modulus of 17.2 GPa. Each 1% of volume changes a by 0.14%, b by 0.50% and c by 0.35%.", "The r²SCAN+rVV10 gap changes by +30 meV when squeezed and by −30 meV when stretched, so dE/d ln V is −1.50 eV and dE/dP is 87.5 meV per GPa.", "The least direct gap changes by +28 meV when squeezed and by −32 meV when stretched, so its dE/d ln V is −1.50 eV and its dE/dP is 87.3 meV per GPa.", "The remaining notes are on the crystal's structure and ground state.", "The crystal lies 18 meV per atom above another structure of this formula, one built by analogy with a form of SrO₂H₄Cl₂, in space group C2/c."]}, "run_times": {"this_property": ["r²SCAN+rVV10 relaxation in a fixed cell, 8 runs (36 atoms, 80 k-points): from 14 s (1 step) to 38 s (6 steps) on 16 vCPUs (AMD EPYC), summing to 3.2 min.", "r²SCAN+rVV10 single point with band energies, 3 runs (36 atoms, 16 k-points): from 11 s to 14 s (both of those: bands at 35 k-points) on 16 vCPUs (AMD EPYC), summing to 38 s.", "Together these used 62 vCPU-minutes."]}}